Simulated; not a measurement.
{"formula": "C13H16O", "space_group": "Cc", "property": "spin–orbit splittings at the band edges", "method": {"name": "r²SCAN with spin–orbit coupling", "program": "dft", "known_error": "In our tests on 11 semiconductors with no atom heavier than tellurium, r²SCAN's split-off energies were typically 5% under the measured ones (in Carrier and Wei, arXiv:cond-mat/0403409), while its gaps are usually too narrow, and its spin splittings have had only one test against measurement (Sakano et al., arXiv:1205.3005)."}, "notes": ["The bands, and so the gap, were made self-consistent with spin–orbit coupling, with no atom moved.", "Coordinates of k are in the reciprocal axes of the conventional cell.", "The remaining notes are on the crystal's structure and ground state.", "In a crystal of molecules, the gap in r²SCAN+rVV10 was typically 35 to 45% narrower than by G₀W₀ in our tests."], "structure": {"cell": {"a": 6.865, "b": 28.14, "c": 5.243, "beta": 105.2}, "sites": [["C", "4a", 0, 0.049, 0], ["C", "4a", 0.0202, 0.2749, 0.9018], ["C", "4a", 0.038, 0.1413, 0.7486], ["C", "4a", 0.1562, 0.3105, 0.5703], ["C", "4a", 0.1488, 0.1314, 0.0386], ["C", "4a", 0.1734, 0.2778, 0.774], ["C", "4a", 0.1958, 0.0778, 0.0714], ["C", "4a", 0.321, 0.065, 0.3467], ["C", "4a", 0.3334, 0.1626, 0.1233], ["C", "4a", 0.3518, 0.1958, 0.3257], ["C", "4a", 0.3541, 0.4347, 0.2509], ["C", "4a", 0.3715, 0.3931, 0.137], ["C", "4a", 0.4891, 0.1598, 0.9973], ["H", "4a", 0.0326, 0.2498, 0.062], ["H", "4a", 0.035, 0.0113, 0.9844], ["H", "4a", 0.0466, 0.1401, 0.1615], ["H", "4a", 0.1485, 0.1401, 0.6309], ["H", "4a", 0.2723, 0.3129, 0.4652], ["H", "4a", 0.2323, 0.1991, 0.4253], ["H", "4a", 0.2298, 0.4584, 0.1615], ["H", "4a", 0.2266, 0.0672, 0.4859], ["H", "4a", 0.285, 0.0686, 0.9324], ["H", "4a", 0.304, 0.2546, 0.8337], ["H", "4a", 0.2632, 0.383, -0.0462], ["H", "4a", 0.4096, 0.004, 0.5194], ["H", "4a", 0.4483, 0.0895, 0.4127], ["H", "4a", 0.4279, 0.4489, 0.6641], ["H", "4a", 0.4809, 0.1343, 0.8392], ["H", "4a", 0.4803, 0.3222, 0.2269], ["O", "4a", 0.3947, 0.0175, 0.3438]], "relaxed_in": "r²SCAN+rVV10", "starting_structure": "a measured one from the Crystallography Open Database"}, "values": {"r²SCAN_gap_without_the_coupling_eV": 4.18, "r²SCAN_gap_with_the_coupling_eV": 4.18, "valence_top_at": "near k = (0.19, 0.03, −0.44)", "conduction_bottom_at": "zone-boundary point k = (0.5, 0.5, 0)", "valence_spin_splitting_meV": 0, "conduction_spin_splitting_meV": 0, "conduction_spin_splitting_coefficient_α_eV_Å": "under 0.05"}, "ground_state": {"method": "r²SCAN+rVV10", "program": "dft", "energy_above_hull_meV_per_atom": 136, "magnetic_order": "none"}, "notes_on_the_results": {"notes": ["Without the coupling, neither edge is a threefold level that lies clear of the other bands, so no split-off energy is given.", "Spins at the valence edge: the band's two branches lie within 1 meV of each other. The edge is a valley away from the k-points at which time reversal makes them meet, so it has no linear coefficient.", "Spins at the conduction edge: the band's two branches lie within 1 meV of each other. Near the zone-boundary point k = (0.5, 0.5, 0) they have no splitting that is linear in k, or one with a coefficient under 0.05 eV Å.", "The remaining notes are on the crystal's structure and ground state.", "Its volume ends 9% smaller than in the measured structure from which it began. The calculation leaves out thermal and zero-point expansion."]}, "run_times": {"this_property": ["r²SCAN single point, 2 runs (60 atoms): 9 s (20 k-points) and 22 s (96 k-points) on 16 vCPUs (AMD EPYC).", "r²SCAN single point with band energies, 3 runs (60 atoms, 20 k-points): from 12 s (bands at 30 k-points) to 28 s (bands at 59 k-points) on 16 vCPUs (AMD EPYC), summing to 59 s.", "r²SCAN+SOC single point with band energies (60 atoms, 20 k-points, with a search for the band edges over many further k-points): 1.7 min on 16 vCPUs (AMD EPYC).", "Together these used 51 vCPU-minutes."]}}